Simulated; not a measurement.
{"formula": "LaAsO4", "space_group": "I4_1/amd", "property": "spin–orbit splittings at the band edges", "method": {"name": "r²SCAN with spin–orbit coupling", "program": "dft", "known_error": "In our tests on 11 semiconductors with no atom heavier than tellurium, r²SCAN's split-off energies were typically 5% under the measured ones (in Carrier and Wei, arXiv:cond-mat/0403409), while its gaps are usually too narrow, and its spin splittings have had only one test against measurement (Sakano et al., arXiv:1205.3005)."}, "notes": ["The bands, and so the gap, were made self-consistent with spin–orbit coupling, with no atom moved.", "The crystal has an inversion, which with time reversal keeps every level twofold, so no band's spins are split.", "Coordinates of k are in the reciprocal axes of the conventional cell.", "The remaining notes are on the crystal's structure and ground state.", "The gap in r²SCAN is typically 20 to 30% too narrow, by our tests."], "caution": "The crystal's structure or ground state is in some doubt; see the notes after the results.", "structure": {"origin_choice": 2, "cell": {"a": 7.401, "c": 6.568}, "sites": [["La", "4a", 0, 0.75, 0.125], ["As", "4b", 0, 0.25, 0.375], ["O", "16h", 0, 0.0731, 0.2118]], "relaxed_in": "r²SCAN", "starting_structure": "a calculated one from the Alexandria database"}, "values": {"r²SCAN_gap_without_the_coupling_eV": 4.86, "r²SCAN_gap_with_the_coupling_eV": 4.87, "valence_top_at": "zone-boundary point k = (0.5, 0, 0.5)", "conduction_bottom_at": "Γ", "valence_spin_splitting_meV": 0, "valence_spin_splitting_coefficient_α_eV_Å": 0, "conduction_spin_splitting_meV": 0, "conduction_spin_splitting_coefficient_α_eV_Å": 0}, "ground_state": {"method": "r²SCAN", "program": "dft", "energy_above_hull_meV_per_atom": 15, "magnetic_order": "none"}, "notes_on_the_results": {"notes": ["Without the coupling, neither edge is a threefold level that lies clear of the other bands, so no split-off energy is given.", "The remaining notes are on the crystal's structure and ground state.", "The crystal lies 15 meV per atom above another structure of this formula, one from the Materials Project in space group P2_1/c."]}, "run_times": {"this_property": ["r²SCAN+SOC single point with band energies (12 atoms, 45 k-points, with a search for the band edges over many further k-points): 12 s on 16 vCPUs (AMD EPYC)."]}}